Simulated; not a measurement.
{"formula": "Cm2SeCl4", "space_group": "C2/c", "property": "relaxed structure and formation energy", "method": {"name": "r²SCAN+rVV10", "program": "dft", "known_error": "On compounds of Pa to Cm in our tests, with or without rVV10, it missed over 50 measured formation enthalpies by 0.07 to 0.08 eV per atom and 147 volumes by 2.2% on average."}, "notes": ["DFT took every step of the relaxation. No distortion of lower symmetry was looked for, except any that an order of spins or orbitals brings, so the crystal may be unstable against one.", "The values with spin–orbit coupling rest on a further run, with no atom moved and the spins started along c. All the others leave it out. With Pa to Cm we haven't tested the coupling's effect on the formation energy against measurement, and it can differ much between functionals and between programs.", "The hull is built from a list of measured and predicted phases of these elements, in the same method. Most of those were relaxed by a learned potential and then loosely by DFT, which in a few left the potential's cell as it was.", "In our tests the cohesive energies of Th to Cm missed by up to 1 eV per atom.", "The density takes Cm's mass number as 247.", "A label such as Cl1 counts that element's sites, in the structure's order.", "Our list of phases has no other structure of this formula, so none was compared.", "Nearly all the compounds of Cm from which the hull is built are copies of like elements' compounds, so a missing competing phase is likelier than usual.", "Curium has no stable isotope, so this crystal is radioactive.", "The gap of a halide in r²SCAN+rVV10 is typically 25 to 35% too narrow, by our tests.", "With spin–orbit coupling a gap in r²SCAN+rVV10 is usually too narrow, so it needn't be nearer the real one than the gap without.", "r²SCAN+rVV10 can choose the wrong magnetic order, or give one to a crystal that really has none."], "structure": {"cell": {"a": 15.493, "b": 6.435, "c": 7.124, "beta": 97.36}, "sites": [["Cm", "8f", 0.1116, 0.2116, 0.0822], ["Se", "4e", 0, 0.9241, 0.25], ["Cl", "8f", 0.0892, 0.3993, 0.4208], ["Cl", "8f", 0.2218, 0.0739, 0.8245]], "relaxed_in": "r²SCAN+rVV10", "before_relaxation": {"source": "a guess, made by putting other elements into another crystal's structure, with its cell estimated from like compounds, by learned potentials and a fit to DFT's volumes", "space_group": "C2/c", "cell": {"a": 15.574, "b": 6.508, "c": 7.155, "beta": 97.73}, "sites": [["Cm", "8f", 0.1122, 0.2131, 0.081], ["Se", "4e", 0, 0.9329, 0.25], ["Cl", "8f", 0.0901, 0.4065, 0.4156], ["Cl", "8f", 0.2204, 0.0744, 0.8275]]}}, "values": {"formation_energy_eV_per_atom": -2.479, "energy_above_hull_meV_per_atom": 19, "cohesive_energy_eV_per_atom": 4.8, "band_gap_eV": 2.81, "gap_is_direct": true, "least_direct_gap_eV": 2.81, "density_g_per_cm3": 6.74, "volume_Å3_per_atom": 25.16, "magnetic_order": "antiferromagnetic", "kind_of_order_is_decided_in_this_method": true, "net_moment_μB_per_formula_unit": 0.0, "formation_energy_with_spin_orbit_eV_per_atom": -2.452, "band_gap_with_spin_orbit_eV": 2.47, "dimensions_of_bonding": 3, "is_polar": false, "nearest_neighbours_Å": {"Cm–Cl": 2.76, "Cm–Se": 2.88}, "neighbours": {"Cm": "6 Cl (5 at 2.76 to 2.93 and 1 at 3.34 Å) and 2 Se at 2.88 and 2.89 Å", "Se": "4 Cm (2 at 2.88 and 2 at 2.89 Å)", "Cl1": "3 Cm (2 at 2.76 and 1 at 3.34 Å, the nearest two 138° apart)", "Cl2": "3 Cm (1 at 2.81, 1 at 2.92 and 1 at 2.93 Å)"}, "lowest_mixture_of_other_formulas": [{"formula": "CmCl3", "space_group": "P6_3/m", "share_of_atoms": 0.762, "formation_energy_eV_per_atom": -2.631}, {"formula": "Cm2Se3", "space_group": "Pnma", "share_of_atoms": 0.238, "formation_energy_eV_per_atom": -2.073, "structure_is_by_analogy": true}], "energy_above_that_mixture_meV_per_atom": 19}, "notes_on_the_results": {"notes": ["Through its 2 Se and 6 Cl, Cm shares a face with 1 Cm, edges with 5 Cm, and corners with 5 Cm.", "The formation energy is relative to antiferromagnetic distorted double hcp Cm, trigonal Se and Cl₂ molecules.", "The relaxed crystal is itself among the listed phases, one built by analogy with a form of Sm₂SCl₄.", "The band gap is direct, at Γ."]}, "run_times": {"relaxation_and_ground_state": ["r²SCAN+rVV10 single point, 5 runs (14 atoms, spin-polarised): from 79 s (30 k-points, light settings) to 1.8 min (30 k-points) on 4 vCPUs (Intel Xeon), summing to 7.6 min.", "r²SCAN+rVV10 single point, 12 runs (spin-polarised): from 23 s (14 atoms, 30 k-points, light settings) to 2.6 min (14 atoms, 120 k-points) on 16 vCPUs (Intel Xeon), summing to 9.8 min.", "r²SCAN+rVV10 relaxation (14 atoms, 30 k-points, spin-polarised, 6 steps): 57 s on 16 vCPUs (AMD EPYC).", "r²SCAN+rVV10 single point with band energies, 3 runs (14 atoms, spin-polarised): from 80 s (18 k-points, bands at 11 k-points) to 1.9 min (120 k-points, bands at 78 k-points) on 16 vCPUs (Intel Xeon), summing to 5.1 min.", "r²SCAN+rVV10+SOC single point with band energies, 2 runs (14 atoms, 18 k-points): 3.2 min (bands at 11 k-points) and 16 min (with a search for the band edges over many further k-points) on 16 vCPUs.", "Together these used 9.8 vCPU-hours."]}}